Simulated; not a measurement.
{"material": "Ni(001) on Pd-ended PdCoO₂(0001) (delafossite structure)", "family": "metal films on metallic oxides", "design": {"metal": "Ni(001)", "substrate": "PdCoO2(0001):Pd"}, "interface": "Ni(001) on Pd-ended PdCoO₂(0001) (delafossite structure)", "metal_structure": "fcc", "model": "A clean film on a clean face, at 0 K. It is strained to a common cell with at least six of its atoms to a layer, and never to a smaller one or a multiple of that, even where the two lattices match, so it usually meets the face at many different sites. The work of adhesion is the work to part them, or twice the metal's surface energy if that is less. The contact angle follows from it by the Young–Dupré equation.", "method": "r²SCAN+rVV10 with PAW at 450 eV, in the DFT code. The learned potential PET-MAD searched for the face's reconstruction and the film's placing, and DFT relaxed the lowest that it found, with the ceramic's lower half held and the film's outer layers rigid. There is no dipole correction. Each material's crystal and surface energy, and an insulator's band edges, were calculated once beforehand, and aren't among this design's timed runs.", "check_against_measurements": {"summary": "No measurement of wetting was found for these crystals, so the values are unchecked. On insulating oxides and halides, the same method's changes were 0.73 J/m² off, against 0.84 for predicting none.", "properties": {}}, "warnings": ["This face's ending names its highest atoms, or an ionic crystal's highest cation, which needn't make up its whole outer plane.", "The pair was screened for reactions by a potential with no spin, which can miss this metal's."], "caution": "Some of these results are doubtful; see the notes after them.", "work_of_adhesion_J_per_m2": 5.12, "work_to_part_J_per_m2": 5.12, "work_to_part_before_sides_relax_J_per_m2": 5.21, "work_to_part_by_PET_MAD_J_per_m2": 4.22, "contact_angle_degrees": 41, "metal_surface_energy_J_per_m2": 2.91, "ceramic_surface_energy_mean_of_both_faces_J_per_m2": 2.5, "first_layer_above_highest_ceramic_atom_angstrom": 2.0, "first_layer_to_nearest_ceramic_atom": {"Ni–Pd": {"least_angstrom": 2.44, "mean_angstrom": 2.46}, "Ni–O": {"least_angstrom": 4.36, "mean_angstrom": 4.38}, "Ni–Co": {"least_angstrom": 5.12, "mean_angstrom": 5.21}}, "in_the_top_angstrom_of_a_cell_of_the_bare_face": "1 Pd", "area_angstrom2": 48.0, "film_principal_strains": [0.0044, -0.0059], "angle_as_laid_between_film_shortest_in_plane_bond_and_face_shortest_repeat_degrees": 0.0, "k_mesh": [5, 3, 1], "crystals": ["PdCoO₂ is indexed in R-3m, with a = 2.814 Å, c = 17.721 Å, as DFT relaxed it. It started from the Materials Project's entry mp-18919, which PET-MAD relaxed first."], "structure_relaxed_by_PET_MAD": {"cell_angstrom": [[4.221, 2.437, 0.0], [-7.034, 7.31, 0.0], [0.0, 0.0, 28.116]], "elements": ["Pd", "Pd", "Pd", "Pd", "Pd", "Pd", "Pd", "O", "O", "O", "O", "O", "O", "O", "Co", "Co", "Co", "Co", "Co", "Co", "Co", "O", "O", "O", "O", "O", "O", "O", "Pd", "Pd", "Pd", "Pd", "Pd", "Pd", "Pd", "O", "O", "O", "O", "O", "O", "O", "Co", "Co", "Co", "Co", "Co", "Co", "Co", "O", "O", "O", "O", "O", "O", "O", "Ni", "Ni", "Ni", "Ni", "Ni", "Ni", "Ni", "Ni", "Ni", "Ni", "Ni", "Ni", "Ni", "Ni", "Ni", "Ni", "Ni", "Ni", "Ni", "Ni", "Ni", "Ni", "Ni", "Ni", "Ni", "Ni", "Ni", "Ni", "Ni", "Ni", "Ni", "Ni"], "positions_angstrom": [[-2.819, 6.472, 15.327], [-1.404, 4.021, 15.382], [-0.034, 6.522, 15.384], [-0.005, 1.601, 15.425], [1.381, 4.07, 15.33], [-5.65, 6.506, 15.425], [-4.234, 8.927, 15.305], [-2.817, 6.494, 13.259], [-1.408, 4.054, 13.274], [-0.01, 6.507, 13.275], [-0.003, 1.622, 13.282], [1.398, 4.067, 13.26], [-5.634, 6.503, 13.282], [-4.227, 8.936, 13.251], [-4.228, 7.309, 12.315], [-2.819, 4.871, 12.318], [-1.413, 7.314, 12.319], [-1.41, 2.436, 12.319], [-0.009, 4.877, 12.318], [-7.038, 7.313, 12.318], [1.397, 2.438, 12.315], [-4.224, 5.685, 11.357], [-2.818, 3.249, 11.357], [-1.413, 5.688, 11.357], [2.809, 3.25, 11.355], [-0.006, 3.252, 11.357], [-2.819, 8.124, 11.355], [1.402, 0.814, 11.356], [-4.221, 5.686, 9.357], [-2.814, 3.249, 9.357], [-1.407, 5.686, 9.357], [2.814, 3.249, 9.357], [-0.0, 3.249, 9.357], [-2.814, 8.123, 9.357], [1.407, 0.812, 9.357], [-4.215, 5.68, 7.378], [-2.808, 3.243, 7.378], [-1.401, 5.68, 7.378], [2.82, 3.243, 7.378], [0.006, 3.243, 7.378], [-2.808, 8.117, 7.378], [-5.622, 8.117, 7.378], [-2.807, 6.492, 6.389], [-1.4, 4.055, 6.389], [0.007, 6.492, 6.389], [0.007, 1.618, 6.389], [1.414, 4.055, 6.389], [-5.62, 6.492, 6.389], [-4.214, 8.928, 6.389], [-4.213, 7.304, 5.5], [-2.807, 4.867, 5.5], [-1.4, 7.304, 5.5], [-1.4, 2.43, 5.5], [0.007, 4.867, 5.5], [-7.027, 7.304, 5.5], [1.414, 2.43, 5.5], [0.504, 3.137, 17.428], [-0.712, 5.267, 17.438], [-1.93, 7.4, 17.424], [-3.163, 9.543, 17.415], [2.633, 4.372, 17.425], [1.395, 6.492, 17.438], [-4.063, 6.173, 17.427], [-5.303, 8.307, 17.415], [0.074, 1.463, 19.158], [-1.159, 3.602, 19.159], [-2.391, 5.738, 19.148], [-3.62, 7.863, 19.134], [2.19, 2.675, 19.135], [0.963, 4.801, 19.149], [-0.271, 6.936, 19.159], [-1.506, 9.073, 19.158], [0.516, 3.135, 20.883], [-0.715, 5.268, 20.883], [-1.946, 7.4, 20.883], [-3.177, 9.532, 20.883], [2.626, 4.354, 20.883], [1.395, 6.486, 20.883], [-4.056, 6.181, 20.883], [-5.287, 8.313, 20.883], [0.076, 1.46, 22.616], [-1.155, 3.592, 22.616], [-2.386, 5.724, 22.616], [-3.617, 7.856, 22.616], [2.186, 2.678, 22.616], [0.956, 4.81, 22.616], [-0.276, 6.943, 22.616], [-1.506, 9.075, 22.616]]}, "structure_relaxed_by_DFT": {"cell_angstrom": [[4.221, 2.437, 0.0], [-7.034, 7.31, 0.0], [0.0, 0.0, 28.116]], "elements": ["Pd", "Pd", "Pd", "Pd", "Pd", "Pd", "Pd", "O", "O", "O", "O", "O", "O", "O", "Co", "Co", "Co", "Co", "Co", "Co", "Co", "O", "O", "O", "O", "O", "O", "O", "Pd", "Pd", "Pd", "Pd", "Pd", "Pd", "Pd", "O", "O", "O", "O", "O", "O", "O", "Co", "Co", "Co", "Co", "Co", "Co", "Co", "O", "O", "O", "O", "O", "O", "O", "Ni", "Ni", "Ni", "Ni", "Ni", "Ni", "Ni", "Ni", "Ni", "Ni", "Ni", "Ni", "Ni", "Ni", "Ni", "Ni", "Ni", "Ni", "Ni", "Ni", "Ni", "Ni", "Ni", "Ni", "Ni", "Ni", "Ni", "Ni", "Ni", "Ni", "Ni", "Ni"], "positions_angstrom": [[-2.809, 6.496, 15.344], [-1.376, 4.016, 15.416], [-0.028, 6.554, 15.42], [0.023, 1.595, 15.442], [1.404, 4.074, 15.346], [-5.645, 6.537, 15.442], [-4.221, 8.938, 15.315], [-2.818, 6.496, 13.256], [-1.409, 4.058, 13.282], [-0.008, 6.506, 13.282], [-0.002, 1.625, 13.283], [1.398, 4.066, 13.257], [-5.632, 6.503, 13.283], [-4.227, 8.936, 13.242], [-4.225, 7.311, 12.306], [-2.817, 4.873, 12.316], [-1.409, 7.314, 12.314], [-1.409, 2.44, 12.314], [-0.006, 4.879, 12.316], [-7.035, 7.315, 12.309], [1.401, 2.441, 12.306], [-4.223, 5.684, 11.35], [-2.818, 3.25, 11.351], [-1.412, 5.689, 11.351], [2.812, 3.254, 11.346], [-0.007, 3.256, 11.35], [-2.815, 8.126, 11.346], [1.403, 0.815, 11.347], [-4.221, 5.686, 9.357], [-2.814, 3.249, 9.357], [-1.407, 5.686, 9.357], [2.814, 3.249, 9.357], [0.0, 3.249, 9.357], [-2.814, 8.123, 9.357], [1.407, 0.812, 9.357], [-4.215, 5.68, 7.378], [-2.808, 3.243, 7.378], [-1.401, 5.68, 7.378], [2.82, 3.243, 7.378], [0.006, 3.243, 7.378], [-2.808, 8.117, 7.378], [-5.622, 8.117, 7.378], [-2.807, 6.492, 6.389], [-1.4, 4.055, 6.389], [0.007, 6.492, 6.389], [0.007, 1.618, 6.389], [1.414, 4.055, 6.389], [-5.62, 6.492, 6.389], [-4.214, 8.928, 6.389], [-4.213, 7.304, 5.5], [-2.807, 4.867, 5.5], [-1.4, 7.304, 5.5], [-1.4, 2.43, 5.5], [0.007, 4.867, 5.5], [-7.027, 7.304, 5.5], [1.414, 2.43, 5.5], [0.478, 3.161, 17.44], [-0.718, 5.276, 17.473], [-1.912, 7.39, 17.442], [-3.146, 9.552, 17.415], [2.634, 4.39, 17.443], [1.401, 6.478, 17.473], [-4.055, 6.137, 17.438], [-5.312, 8.301, 17.412], [0.077, 1.466, 19.18], [-1.16, 3.605, 19.188], [-2.397, 5.746, 19.166], [-3.621, 7.868, 19.12], [2.194, 2.67, 19.121], [0.968, 4.792, 19.167], [-0.268, 6.934, 19.188], [-1.502, 9.075, 19.18], [0.517, 3.137, 20.92], [-0.714, 5.27, 20.92], [-1.945, 7.402, 20.92], [-3.176, 9.534, 20.92], [2.628, 4.356, 20.92], [1.397, 6.488, 20.92], [-4.055, 6.183, 20.92], [-5.286, 8.315, 20.92], [0.078, 1.462, 22.653], [-1.153, 3.594, 22.653], [-2.384, 5.726, 22.653], [-3.615, 7.858, 22.653], [2.188, 2.68, 22.653], [0.957, 4.812, 22.653], [-0.274, 6.945, 22.653], [-1.505, 9.077, 22.653]]}, "notes_on_the_results": {"known_limit": "There is no Hubbard U, and no spin unless the metal is a magnet, so the oxide's metal ions at the cut face may be poorly described. ", "warnings": ["The ceramic itself would cleave for less than the work of adhesion, at 5.01 J/m²."]}, "run_times": ["search of a film's placings with PET-MAD (88 atoms): 59 s on 16 vCPUs (AMD EPYC).", "r²SCAN+rVV10 relaxation of a slab, 5 runs (32 to 88 atoms): 53 to 676 s each on 16 vCPUs (AMD EPYC, Intel Xeon)."]}